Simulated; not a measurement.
{"material": "amorphous SiO₂/largely crystalline HfO₂ with an oxide layer of 50% Nb and 50% Zr", "family": "dipole layers between amorphous silica and largely crystalline hafnia", "design": {"dopant": "Nb", "codopant": "Zr", "share": 50}, "added_cations_1e14_per_cm2": {"Nb": 3.63, "Zr": 3.63}, "method": "Learned potentials made this structure. NEP89 quenched the two films, and PET-MAD relaxed them, and then, with every mass set to 25 u, melted the middle of the stack at 5000 K, held it at 3200 K for 4.5 ps, cooled it to 1400 K in 9 ps and then to 100 K, and relaxed it. r²SCAN at 500 eV (PAW, Γ point, dipole correction) then relaxed it for up to 12 steps, towards 0.12 eV/Å. Atoms tagged 0 stayed where the potentials put them, and those tagged 2 moved as one body. The undoped stacks' and crystalline oxides' values were calculated beforehand in the DFT code, with the same PAW files. A threshold shift is the vacuum step of a blank, which is the same stack with a layer of HfO₂, less this stack's.", "check_against_measurements": "This method missed its check: for six elements, differences between mean shifts were 0.32 V off, where 0.25 was allowed and predicting no change gives 0.44. That supports a large change's direction, and not its size. The other quantities are unchecked. No measured shift was compared for Nb. No measured shift was compared for Zr.", "limits": "There is no silicon channel, gate metal or fixed charge, and the layer was put at the interface by hand. The potentials have no explicit long-range electrostatics. PET-MAD's energies favour large dipoles more than r²SCAN's do, so it probably exaggerates differences between layers. The slab's free faces can set its gap. The melt's height is fixed by an assumed volume for each oxide, which the added thickness mostly repeats.", "note": "This is one small glass. Its step scatters from glass to glass by 0.6 to 1.2 V, depending on the layer, so only the mean of many is a prediction. A state's shares are as the DFT code divides it among the atoms, and another division would give other shares.", "zero_of_the_shifts": "The blank only adds HfO₂ to HfO₂, which should shift nothing, yet its vacuum step lies 0.26 ± 0.05 V from that of the stack with no layer, for an unknown cause. So the zero of these shifts is unsure by about that much, and those from the blank were mostly more negative than the measured ones. This layer's mean shift is negative from the blank and positive from the stack with no layer, so the calculation doesn't show which way it moves a threshold.", "threshold_shift_of_all_cells_V": {"mean": -0.132, "standard_error": 0.067, "cells": 126, "mean_from_the_stack_with_no_layer": 0.133}, "r2SCAN": {"vacuum_step_hafnia_less_silica_eV": 0.686, "slab_gap_eV": 3.55, "highest_filled_state_shares": {"O": 0.95, "Si": 0.0, "Hf": 0.02, "Nb": 0.01, "Zr": 0.01}, "lowest_empty_state_shares": {"O": 0.67, "Si": 0.32, "Hf": 0.0, "Nb": 0.01, "Zr": 0.0}, "threshold_shift_V": -1.42, "largest_force_left_eV_per_angstrom": 0.057, "dopants": {"Nb": {"effective_coordination_number": 4.2, "oxygen_bond_angstrom": 1.873, "share_of_its_oxygens_on_Si": 0.25, "share_of_its_oxygens_on_Hf": 0.31}, "Zr": {"effective_coordination_number": 5.2, "oxygen_bond_angstrom": 2.067, "share_of_its_oxygens_on_Si": 0.26, "share_of_its_oxygens_on_Hf": 0.37}}, "Si_O_Si_bridges": 43, "oxygens_on_one_Si": 9, "O_O_bonds": 0}, "structure_from_the_learned_potentials": {"cell_angstrom": [10.5, 10.5, 30.0], "elements": "O O Si O O O O O O O Si O O O Si Si O O Si Si O O Si Si O O Si O Si Si O Si Si Si Si Si O Si Si O Si O Si O O O O O Si O O O O O O Si O O O O O O O Si O O Si O O O O O O Hf Hf Hf O O O Hf O O O O O Hf O O O Hf Hf Hf O O O Hf O O O O O Hf O O O O O O O Hf O O O O Hf O Hf O O Hf Hf O O O Hf O O O O O Hf O Hf Hf Hf Hf O Hf O O O Hf O Hf O Nb O Nb O O O O O O O Zr O O Nb O O Zr Zr Zr O O O O Nb O", "tags": "10100010110100101111011010000011100011111111101011110000100000100001011122112221211122111112122221211212212122121111121221112222222111121112222111111111111111111111111111", "positions_angstrom": [[8.485, 8.672, 10.331], [10.096, 2.97, 6.382], [1.128, 10.332, 11.872], [10.276, 7.886, 8.505], [8.275, 9.634, 7.862], [0.673, 5.413, 7.624], [8.548, 5.363, 10.423], [6.567, 9.819, 5.717], [1.139, 6.313, 10.073], [0.482, 1.26, 12.43], [7.968, 6.648, 6.731], [4.128, 9.387, 15.645], [10.433, 0.871, 7.927], [6.603, 4.826, 8.723], [6.647, 8.25, 13.633], [10.237, 1.318, 6.372], [10.228, 2.604, 14.603], [7.576, 2.443, 13.265], [7.523, 1.788, 11.785], [1.554, 4.98, 10.913], [8.426, 7.992, 5.875], [3.349, 1.953, 11.243], [3.735, 5.146, 12.806], [3.906, 7.888, 8.281], [4.257, 6.324, 11.81], [9.047, 0.356, 5.748], [1.273, 0.52, 8.758], [5.052, 3.951, 6.901], [8.095, 9.594, 6.249], [8.754, 8.41, 8.814], [6.376, 6.904, 10.49], [5.021, 7.569, 11.17], [3.025, 2.668, 9.852], [2.573, 0.771, 6.218], [4.541, 2.48, 7.352], [5.128, 10.182, 6.382], [2.431, 10.055, 12.75], [0.86, 1.629, 13.988], [8.793, 9.324, 11.821], [8.088, 8.372, 12.889], [7.279, 5.934, 9.679], [5.549, 8.494, 12.393], [4.662, 2.198, 12.178], [2.679, 4.243, 9.999], [4.591, 3.796, 12.545], [2.347, 10.496, 7.653], [6.014, 1.965, 11.272], [4.578, 6.407, 8.132], [9.351, 3.91, 10.343], [0.209, 4.103, 11.149], [6.51, 6.814, 14.35], [8.47, 2.707, 10.857], [7.896, 7.128, 8.3], [5.435, 1.147, 7.064], [3.135, 2.264, 6.556], [9.962, 4.317, 7.344], [2.591, 0.451, 17.019], [4.354, 2.448, 8.959], [2.32, 7.533, 8.042], [6.473, 6.124, 6.374], [8.878, 5.3, 6.621], [1.109, 0.936, 5.537], [4.242, 8.249, 9.876], [0.96, 6.769, 8.518], [9.624, 3.639, 8.791], [4.681, 8.892, 7.267], [5.628, 5.337, 7.525], [1.742, 2.029, 9.149], [3.78, 10.468, 5.458], [10.37, 9.29, 12.075], [4.718, 1.116, 13.331], [1.21, 10.249, 10.174], [5.557, 5.648, 22.531], [6.812, 2.146, 24.113], [8.401, 3.936, 19.415], [5.772, 2.16, 20.44], [8.28, 5.65, 22.718], [5.558, 2.146, 22.531], [5.52, 0.397, 24.488], [3.238, 7.418, 19.103], [5.518, 7.402, 24.487], [3.803, 5.502, 14.37], [6.413, 0.385, 17.415], [6.926, 0.503, 20.533], [0.265, 3.898, 24.479], [9.396, 7.398, 23.006], [1.643, 3.986, 20.623], [1.76, 7.408, 20.63], [9.643, 2.338, 18.998], [3.105, 0.407, 19.006], [8.338, 0.601, 18.882], [6.814, 9.144, 24.113], [9.638, 0.257, 20.613], [3.032, 2.149, 22.727], [5.56, 9.143, 22.529], [9.395, 3.898, 23.005], [0.266, 0.397, 24.48], [6.021, 4.248, 16.562], [8.282, 9.147, 22.719], [4.362, 3.805, 20.842], [10.24, 8.123, 18.628], [4.144, 7.401, 23.017], [8.098, 0.286, 11.778], [7.962, 7.396, 24.536], [2.707, 3.898, 24.539], [6.904, 7.378, 20.616], [5.519, 3.9, 24.488], [4.603, 2.208, 18.689], [7.959, 3.898, 24.531], [1.557, 9.147, 24.112], [9.664, 3.952, 20.967], [0.265, 7.398, 24.48], [4.593, 9.183, 18.752], [2.056, 2.198, 18.992], [5.8, 5.667, 20.441], [4.422, 7.501, 20.835], [0.58, 2.11, 20.39], [0.308, 5.642, 22.523], [8.653, 6.809, 16.952], [1.558, 5.646, 24.111], [6.814, 5.648, 24.112], [9.609, 7.359, 20.882], [4.404, 0.454, 20.786], [7.658, 2.206, 16.199], [9.395, 0.399, 23.007], [3.03, 9.15, 22.727], [2.706, 0.398, 24.542], [3.03, 5.65, 22.725], [0.305, 2.146, 22.525], [7.961, 0.396, 24.534], [4.146, 0.399, 23.018], [1.663, 0.312, 20.524], [8.366, 7.3, 19.131], [0.546, 9.058, 20.327], [5.902, 9.203, 20.372], [4.146, 3.9, 23.016], [4.375, 5.659, 19.065], [3.101, 3.96, 19.163], [1.983, 9.14, 18.715], [0.307, 9.143, 22.525], [8.278, 2.147, 22.718], [1.559, 2.147, 24.111], [2.704, 7.398, 24.54], [0.577, 5.699, 20.434], [0.95, 0.272, 14.908], [8.445, 3.039, 14.808], [6.642, 9.364, 14.83], [2.928, 5.412, 16.072], [1.801, 5.765, 18.695], [6.096, 7.611, 17.057], [8.356, 4.814, 15.084], [2.154, 5.114, 12.393], [1.094, 5.274, 15.925], [7.589, 9.144, 19.002], [9.696, 0.086, 17.538], [0.16, 6.615, 17.141], [0.785, 8.084, 16.062], [7.136, 2.407, 18.774], [5.712, 9.346, 16.53], [3.357, 3.97, 17.103], [7.188, 5.556, 18.834], [0.87, 9.901, 16.796], [3.294, 0.488, 14.573], [6.966, 6.011, 16.143], [6.92, 3.91, 20.808], [9.731, 5.48, 18.9], [2.325, 2.247, 14.168], [3.293, 6.947, 16.989], [5.77, 2.416, 17.025], [4.704, 1.712, 15.81]]}, "structure_after_r2SCAN": {"cell_angstrom": [10.5, 10.5, 30.0], "elements": "O O Si O O O O O O O Si O O O Si Si O O Si Si O O Si Si O O Si O Si Si O Si Si Si Si Si O Si Si O Si O Si O O O O O Si O O O O O O Si O O O O O O O Si O O Si O O O O O O Hf Hf Hf O O O Hf O O O O O Hf O O O Hf Hf Hf O O O Hf O O O O O Hf O O O O O O O Hf O O O O Hf O Hf O O Hf Hf O O O Hf O O O O O Hf O Hf Hf Hf Hf O Hf O O O Hf O Hf O Nb O Nb O O O O O O O Zr O O Nb O O Zr Zr Zr O O O O Nb O", "tags": "10100010110100101111011010000011100011111111101011110000100000100001011122112221211122111112122221211212212122121111121221112222222111121112222111111111111111111111111111", "positions_angstrom": [[8.425, 8.71, 10.31], [10.096, 2.97, 6.382], [0.994, 10.357, 11.805], [10.276, 7.886, 8.505], [8.275, 9.634, 7.862], [0.673, 5.413, 7.624], [8.533, 5.376, 10.416], [6.567, 9.819, 5.717], [1.1, 6.316, 10.069], [0.349, 1.331, 12.189], [7.968, 6.648, 6.731], [3.868, 9.407, 15.43], [10.433, 0.871, 7.927], [6.603, 4.826, 8.723], [6.499, 8.297, 13.579], [10.237, 1.318, 6.372], [10.011, 2.827, 14.279], [7.366, 2.574, 13.204], [7.402, 1.834, 11.764], [1.513, 4.967, 10.882], [8.426, 7.992, 5.875], [3.263, 1.99, 11.227], [3.712, 5.165, 12.75], [3.906, 7.888, 8.281], [4.248, 6.292, 11.705], [9.047, 0.356, 5.748], [1.273, 0.52, 8.758], [5.052, 3.951, 6.901], [8.095, 9.594, 6.249], [8.754, 8.41, 8.814], [6.353, 6.942, 10.445], [4.982, 7.583, 11.128], [3.005, 2.686, 9.827], [2.573, 0.771, 6.218], [4.541, 2.48, 7.352], [5.128, 10.182, 6.382], [2.268, 10.084, 12.705], [0.628, 1.79, 13.748], [8.678, 9.369, 11.814], [7.961, 8.418, 12.869], [7.26, 5.943, 9.684], [5.443, 8.564, 12.311], [4.569, 2.185, 12.181], [2.63, 4.258, 9.932], [4.546, 3.796, 12.546], [2.347, 10.496, 7.653], [5.894, 1.932, 11.23], [4.578, 6.407, 8.132], [9.307, 3.903, 10.34], [0.174, 4.087, 11.13], [6.305, 6.812, 14.159], [8.362, 2.734, 10.816], [7.896, 7.128, 8.3], [5.435, 1.147, 7.064], [3.135, 2.264, 6.556], [9.962, 4.317, 7.344], [2.258, 0.534, 16.68], [4.354, 2.448, 8.959], [2.32, 7.533, 8.042], [6.473, 6.124, 6.374], [8.878, 5.3, 6.621], [1.109, 0.936, 5.537], [4.21, 8.278, 9.848], [0.96, 6.769, 8.518], [9.624, 3.639, 8.791], [4.681, 8.892, 7.267], [5.628, 5.337, 7.525], [1.737, 2.028, 9.116], [3.78, 10.468, 5.458], [10.252, 9.32, 12.045], [4.562, 1.089, 13.307], [1.164, 10.203, 10.126], [5.06, 5.808, 22.215], [6.315, 2.306, 23.797], [7.948, 4.097, 19.118], [5.316, 2.313, 20.164], [7.783, 5.81, 22.402], [5.061, 2.307, 22.215], [5.023, 0.557, 24.172], [2.749, 7.569, 18.809], [5.021, 7.563, 24.171], [3.723, 5.627, 14.284], [6.112, 0.516, 17.186], [6.466, 0.639, 20.235], [-0.232, 4.059, 24.163], [8.9, 7.558, 22.69], [1.164, 4.139, 20.303], [1.292, 7.573, 20.334], [9.191, 2.503, 18.701], [2.675, 0.59, 18.716], [7.9, 0.754, 18.582], [6.317, 9.305, 23.797], [9.17, 0.408, 20.326], [2.536, 2.309, 22.411], [5.064, 9.304, 22.213], [8.898, 4.058, 22.689], [-0.231, 0.558, 24.164], [5.728, 4.236, 16.277], [7.785, 9.308, 22.403], [3.89, 3.952, 20.522], [9.842, 8.227, 18.333], [3.647, 7.561, 22.701], [7.998, 0.338, 11.785], [7.465, 7.557, 24.22], [2.21, 4.059, 24.223], [6.443, 7.516, 20.299], [5.022, 4.061, 24.172], [4.174, 2.334, 18.391], [7.462, 4.059, 24.215], [1.06, 9.307, 23.796], [9.191, 4.132, 20.655], [-0.232, 7.558, 24.164], [4.207, 9.361, 18.402], [1.601, 2.347, 18.657], [5.332, 5.819, 20.129], [3.955, 7.687, 20.505], [0.125, 2.265, 20.081], [-0.189, 5.802, 22.207], [8.198, 7.062, 16.699], [1.061, 5.806, 23.795], [6.317, 5.808, 23.796], [9.135, 7.512, 20.565], [3.933, 0.6, 20.468], [7.515, 2.273, 16.121], [8.898, 0.559, 22.691], [2.533, 9.311, 22.411], [2.209, 0.559, 24.226], [2.534, 5.81, 22.409], [-0.192, 2.306, 22.209], [7.464, 0.557, 24.218], [3.649, 0.559, 22.702], [1.205, 0.476, 20.21], [7.92, 7.456, 18.82], [0.081, 9.226, 20.024], [5.457, 9.346, 20.086], [3.65, 4.061, 22.7], [3.9, 5.818, 18.764], [2.627, 4.122, 18.864], [1.556, 9.314, 18.416], [-0.19, 9.304, 22.209], [7.781, 2.308, 22.402], [1.062, 2.308, 23.795], [2.208, 7.559, 24.224], [0.095, 5.866, 20.124], [0.585, 0.447, 14.679], [8.25, 3.177, 14.75], [6.439, 9.35, 14.807], [2.517, 5.597, 15.787], [1.332, 5.92, 18.402], [5.598, 7.605, 16.882], [8.179, 4.935, 15.131], [2.131, 5.12, 12.343], [0.692, 5.468, 15.556], [7.134, 9.282, 18.675], [9.362, 0.213, 17.355], [-0.303, 6.743, 16.81], [0.262, 8.236, 15.719], [6.692, 2.55, 18.556], [5.35, 9.383, 16.438], [2.914, 4.164, 16.818], [6.727, 5.695, 18.489], [0.464, 9.998, 16.531], [2.991, 0.568, 14.5], [6.581, 6.066, 16.003], [6.454, 4.089, 20.507], [9.276, 5.614, 18.561], [2.108, 2.352, 13.947], [2.769, 7.146, 16.708], [5.468, 2.452, 16.818], [4.351, 1.782, 15.638]]}, "run_times": ["melt and quench of 2 cells with the learned potential PET-MAD, 64 runs (170 atoms): 2,002 to 7,638 s each on 4 vCPUs (AMD EPYC, Intel Xeon).", "r²SCAN relaxation, 128 runs (170 atoms): 120 to 1,322 s each on 16 vCPUs (AMD EPYC, Intel Xeon).", "HSE06 single point, 4 runs (170 atoms): 693 to 792 s each on 16 vCPUs (AMD EPYC)."]}